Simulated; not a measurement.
{"fragment": "BF", "formula": "BF", "face": "Mo(110)", "about": "Part of a network of reactions for the thermal atomic layer deposition of Mo on itself. The slab was cut from the crystal at rev-vdW-DF2's lattice (a = 3.149 Å), and is 6.7 Å thick, with its lowest 50% of atoms held. In rev-vdW-DF2's tests of this slab with Cl, CO and an adatom, a finer k-mesh than the energies' moved an energy of adsorption by up to 0.03 eV (1.5%), a wider cell (where the site was the same) by 0.02 eV (0.8%), and more held layers by 0.02 eV (0.9%), where the percentages are of those energies' mean size. ", "method": "Plane-wave PAW DFT. rev-vdW-DF2 made the structures and vibrations, from starts that learned potentials proposed, and r²SCAN+rVV10, optB88-vdW and RPBE are single points on those structures. optB88-vdW is close kin to rev-vdW-DF2, so their agreement shows little, and RPBE has no dispersion, so it binds large fragments too weakly. A star marks what is adsorbed. Each fragment is alone in its cell on a clean face, where a film that grows is crowded and rough. Energies are electronic, with no zero-point energy unless they say so. The slab is Mo64, with its lowest 32 atoms held, in a cell of 1.12 nm² by 25 Å, with a dipole correction. Its k-mesh is 2×2 shifted for structures and 3×3 for energies, which are extrapolated from a Gaussian smearing of 0.2 eV. Each energy had a search for lower electronic states. rev-vdW-DF2's also tested for a magnet, and the other methods have spin only where it found one. Free molecules and solids were relaxed in rev-vdW-DF2 too, in cells and meshes of their own, and each method has one cutoff for them and the slab. Atoms count as bonded within 1.22 times the sum of their covalent radii plus 0.1 Å, and hollows of different stacking aren't told apart. Wavenumbers are with the slab held still, so by the reduced mass the stretch of a bond to one of its atoms is too low, by up to about half where that atom is much the lighter.", "search": "The learned potential PET-MAD relaxed 40 starts, which were made by docking it at random sites. It then tried 16 changes to the lowest. Another learned potential relaxed 48 more starts. DFT relaxed 2 of the proposed structures.", "known_errors": ["Against 9 binding energies of H, O and small molecules on Ru, Rh and Ir, derived from measurements, the mean absolute error was 0.33 eV (29% of the mean size) in rev-vdW-DF2, 0.49 (43%) in r²SCAN+rVV10, 0.33 (29%) in optB88-vdW and 0.29 (25%) in RPBE. In rev-vdW-DF2, all of them were too strong. RPBE's error is mostly that of NH₃ and two alkanes, which it binds too weakly or not at all. In rev-vdW-DF2, 7 differences between them of over 0.2 eV (0.61 on average) were 25% off, and 100% had the right sign. So rev-vdW-DF2 missed our pass mark (0.2 eV and 25%, with differences under 50% off and 85% right in sign). Trends between faces are barely tested. No measured case had a halogen, a precursor or a large ligand, or was on Mo or a compound.", "A random 75 early fragments were searched again, about three times as hard and from another seed. In rev-vdW-DF2 that found a state over 0.1 eV lower (3% of a mean formation energy) in 6 of them, by at most 0.8 eV. The larger ones among them had had about 50 to 65 starts on PET-MAD, where later ones have 112."], "formation_energy_eV": {"reaction": "BH3(g) + HF(g) → BF* + 2 H2(g)", "rev-vdW-DF2": -2.63, "r²SCAN+rVV10": -2.74, "optB88-vdW": -2.57, "RPBE": -2.25, "range": "0.49 eV, 19% of their mean size (0.17 eV without RPBE)", "signs": "agree"}, "in_rev-vdW-DF2": {"bonded": "B to 4 Mo", "bonds_to_the_slab_Å": {"B1–Mo(s)": [2.23, 2.23, 2.62, 2.62]}, "own_bonds_Å": {"B1–F2": 1.33}, "bader_charge_e": -0.51, "bader_charges_e": {"B1": 0.34, "F2": -0.85}, "work_function_eV": {"clean": 4.84, "with_it": 5.11}, "d_band_centre_of_the_bonded_atoms_when_clean_eV": -0.21, "largest_move_of_a_slab_atom_Å": 0.09, "wavenumbers_cm-1": "86 124 255 303 326 1191", "structure_Å": "B1 0.00 0.00 1.54; F2 0.00 0.00 2.87; Mo(s) -0.94 -1.32 0.01; Mo(s) -1.77 1.25 0.07; Mo(s) 1.77 -1.25 0.07; Mo(s) 0.94 1.32 0.01"}, "run_times": ["a search for a fragment's poses with the learned potential PET-MAD (66 atoms): 125 s on 16 vCPUs (Intel Xeon).", "relaxations with a learned potential, and not DFT (66 atoms): 6 s on one shared H100.", "rev-vdW-DF2 relaxation of a slab, 3 runs (64 to 66 atoms): 29 to 137 s each on 16 vCPUs (AMD EPYC, Intel Xeon).", "rev-vdW-DF2 single point on a slab, with a search for lower electronic states, 3 runs (64 to 66 atoms): 20 to 855 s each on 16 vCPUs (AMD EPYC, Intel Xeon).", "r²SCAN+rVV10 single point on a slab, with a search for lower electronic states, 2 runs (64 to 66 atoms): 166 to 537 s each on 16 vCPUs (AMD EPYC, Intel Xeon).", "optB88-vdW single point on a slab, with a search for lower electronic states, 2 runs (64 to 66 atoms): 41 to 208 s each on 16 vCPUs (AMD EPYC, Intel Xeon).", "RPBE single point on a slab, with a search for lower electronic states, 2 runs (64 to 66 atoms): 45 to 63 s each on 16 vCPUs (AMD EPYC, Intel Xeon).", "rev-vdW-DF2 force constants of an adsorbate by finite differences in the DFT code (66 atoms): 227 s on 16 vCPUs (Intel Xeon)."]}